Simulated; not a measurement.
{"formula": "FePd2Au", "space_group": "P4/mmm", "property": "relaxed structure and formation energy", "method": {"name": "r²SCAN", "program": "our DFT code", "known_error": "On magnetic metals in our tests, it missed measured formation enthalpies by 0.08 eV per atom and volumes by 2% on average. Its competing phases and elements may have used any of our builds. Put on one zero, their energies agreed within 0.13 meV per atom in nine of ten, but about one magnetic run in fifty ended in another state."}, "notes": ["A learned potential took the relaxation's first steps, and DFT finished it. No distortion of lower symmetry was looked for, except any that an order of spins or orbitals brings, so the crystal may be unstable against one.", "The values with spin–orbit coupling rest on a further run, with no atom moved and the spins started along c. All the others leave it out. In our tests on six compounds, our DFT code and VASP differed by 0.01 eV per atom on average in the coupling's effect on the formation energy.", "The hull is built from a list of measured and predicted phases of these elements, in the same method. Most of those were relaxed by a learned potential and then loosely by DFT, which in a few left the potential's cell as it was.", "In our tests the cohesive energies of 22 transition metals missed by 0.4 eV per atom on average, and a compound carries its elements' errors in proportion.", "The states at the Fermi level are averaged over about 0.1 eV.", "The formation energy is relative to ferromagnetic bcc Fe, fcc Pd (ferromagnetic in r²SCAN, unlike the real metal; the moments lower that metal by about 10 meV per Pd atom) and fcc Au.", "r²SCAN puts the magnetic metals Cr, Fe and Co too low in energy beside many of their compounds, so one that has been made can seem unstable, most of all where that element is among its competing phases. In our tests, the formation energies of CoSb, Co₂P, Zr₂Co, HfCo₂, FeGe, FeSi and Cr₃Si lay about 0.1 to 0.2 eV per atom above measured ones, but those of Pt's alloys with Cr or Fe (CrPt₃, FePt, FePt₃ and Fe₃Pt) lay about as far below.", "r²SCAN can give a metal moments that are too large, or that the real one lacks, and can choose the wrong order."], "values": {"formation_energy_eV_per_atom": -0.137, "energy_above_hull_meV_per_atom": 23, "cohesive_energy_eV_per_atom": 4.21, "band_gap_eV": 0.0, "states_at_fermi_level_per_eV_per_atom": 0.32, "unenhanced_sommerfeld_coefficient_mJ_per_K2_per_mol_of_atoms": 0.75, "density_g_per_cm3": 12.85, "volume_Å3_per_atom": 15.05, "magnetic_order": "antiferromagnetic", "kind_of_order_is_decided_in_this_method": true, "net_moment_μB_per_formula_unit": 0.0, "formation_energy_with_spin_orbit_eV_per_atom": -0.147, "band_gap_with_spin_orbit_eV": 0.0, "states_at_fermi_level_with_spin_orbit_per_eV_per_atom": 0.32, "dimensions_of_bonding": 3, "is_polar": false, "nearest_neighbours_Å": {"Fe–Pd": 2.75, "Pd–Au": 2.75}, "neighbours": {"Fe": "8 Pd at 2.75 Å and 4 Au at 2.82 Å [cuboctahedron]", "Pd": "4 Fe at 2.75 Å, 4 Au at 2.75 Å and 4 Pd at 2.82 Å [cuboctahedron]", "Au": "8 Pd at 2.75 Å and 4 Fe at 2.82 Å [cuboctahedron]"}, "shortest_distances_of_other_pairs_Å": {"Fe–Fe": 3.79, "Au–Au": 3.79}, "lowest_mixture_of_other_formulas": [{"formula": "FePd3Au2", "space_group": "Cmmm", "share_of_atoms": 0.75, "formation_energy_eV_per_atom": -0.146, "structure_is_by_analogy": true}, {"formula": "FePd2", "space_group": "I4/mmm", "share_of_atoms": 0.15, "formation_energy_eV_per_atom": -0.161, "structure_is_from": "Alexandria"}, {"formula": "Fe3Pd", "space_group": "P4/nmm", "share_of_atoms": 0.1, "formation_energy_eV_per_atom": -0.07, "structure_is_from": "our own calculations"}], "energy_above_that_mixture_meV_per_atom": 4}, "structure": {"cell": {"a": 3.984, "c": 3.791}, "sites": [["Fe", "1a", 0, 0, 0], ["Pd", "2e", 0, 0.5, 0.5], ["Au", "1c", 0.5, 0.5, 0]], "relaxed_in": "r²SCAN", "before_relaxation": {"source": "a calculated one from the Alexandria database", "space_group": "P4/mmm", "cell": {"a": 4.008, "c": 3.844}, "sites": [["Fe", "1a", 0, 0, 0], ["Pd", "2e", 0, 0.5, 0.5], ["Au", "1c", 0.5, 0.5, 0]]}}, "notes_on_the_results": {"notes": ["The crystal lies 23 meV per atom above another structure of this formula, one from OQMD in space group P4/mmm too but with its atoms arranged differently. That structure has a formation energy of −0.160 eV per atom and 15.1 Å³ per atom, and is listed with 4 atoms in its primitive cell. On its own mesh of k-points, that structure's gap is zero in r²SCAN."]}, "run_times": {"relaxation_and_ground_state": ["The learned potential PET-OMat, first guess at the structure, which DFT may not use (4 atoms): 9 s on 4 vCPUs (AMD EPYC).", "Our DFT code, r²SCAN single point, 6 runs (spin-polarised): from 10 s (4 atoms, 128 k-points) to 55 s (8 atoms, 384 k-points, light settings) on 4 vCPUs (AMD EPYC), summing to 2.1 min.", "Our DFT code, r²SCAN relaxation (4 atoms, 588 k-points, spin-polarised, 5 steps): 61 s on 4 vCPUs (AMD EPYC).", "Our DFT code, r²SCAN relaxation (4 atoms, 3,528 k-points, spin-polarised, 8 steps): 2.0 min on 16 vCPUs (AMD EPYC).", "Our DFT code, r²SCAN single point, 5 runs (light settings): from 5 s (4 atoms, 686 k-points) to 23 s (8 atoms, 384 k-points, spin-polarised) on 4 vCPUs (AMD EPYC), summing to 76 s.", "Our DFT code, r²SCAN single point, 2 runs (8 atoms, 1,728 k-points, spin-polarised): 18 to 25 s each on 16 vCPUs (AMD EPYC).", "Our DFT code, r²SCAN relaxation, 2 runs (8 atoms, spin-polarised): 12 s (294 k-points, 5 steps) and 14 s (320 k-points, 4 steps) on 16 vCPUs (AMD EPYC).", "Our DFT code, r²SCAN single point with band energies (8 atoms, 1,728 k-points, bands at 324 k-points, spin-polarised): 39 s on 16 vCPUs (AMD EPYC).", "Our DFT code, r²SCAN single point with density of states (8 atoms, 160 k-points, 1,280-point k-mesh for the density of states, spin-polarised): 14 s on 16 vCPUs (AMD EPYC).", "Our DFT code, r²SCAN+SOC single point with density of states (8 atoms, 160 k-points, 1,280-point k-mesh for the density of states): 41 s on 16 vCPUs (AMD EPYC).", "Together these used 94 vCPU-minutes."]}}